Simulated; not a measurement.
{"formula": "TlHgVCl4", "space_group": "P2_1/m", "property": "electric field gradients and quadrupole couplings", "method": {"name": "r²SCAN+U+rVV10 (U = 1 eV on V)", "program": "dft", "known_error": "These runs use the DFT code's usual PAW data, as the ground state did."}, "notes": ["The gradients are for atoms at rest. Vzz is the tensor's principal value of largest size. A coupling is the size of eQVzz/h, for the isotope's tabulated quadrupole moment Q (Stone, IAEA, INDC(NDS)-0833, 2021). A site's number counts its element's sites in the structure's order.", "Spin–orbit coupling is left out, which can move the gradients at and beside Tl and Hg. In our tests it moved some heavy elements' by next to nothing, and Bi's in Bi₂Se₃ by over half.", "We haven't compared a gradient at Tl and Hg with measurement, so the known error doesn't cover it.", "The gradients are those of the magnetic state, whose order, uneven filling of the orbitals or slight distortion can give a site a gradient or an asymmetry that the structure's symmetry forbids. Where it makes a site's atoms differ, the largest is given. An NQR line leaves out the hyperfine field of that order, which would split it.", "The remaining notes are on the crystal's structure and ground state.", "In our tests on five chlorides and bromides, the gap in r²SCAN with a U was up to 1.5 eV too narrow.", "r²SCAN+U+rVV10 can choose the wrong magnetic order, or give one to a crystal that really has none."], "caution": "The crystal's structure or ground state is in some doubt; see the notes after the results.", "values": {"sites": {"Tl": {"Vzz_1e21_V_per_m2": -10.2, "asymmetry": 0.73}, "Hg": {"Vzz_1e21_V_per_m2": 3.69, "asymmetry": 0.13, "Vzz_axis": "towards a neighbouring Tl", "isotope": "201Hg", "quadrupole_coupling_size_MHz": 34.6, "highest_NQR_line_MHz": 17.3}, "V": {"Vzz_1e21_V_per_m2": -1.21, "asymmetry": 0.19, "isotope": "51V", "quadrupole_coupling_size_MHz": 1.52, "highest_NQR_line_MHz": 0.324}, "Cl1": {"Vzz_1e21_V_per_m2": 7.87, "asymmetry": 0.03, "isotope": "35Cl", "quadrupole_coupling_size_MHz": 15.5, "highest_NQR_line_MHz": 7.77}, "Cl2": {"Vzz_1e21_V_per_m2": 7.71, "asymmetry": 0.21, "isotope": "35Cl", "quadrupole_coupling_size_MHz": 15.2, "highest_NQR_line_MHz": 7.67}, "Cl3": {"Vzz_1e21_V_per_m2": 7.18, "asymmetry": 0.45, "isotope": "35Cl", "quadrupole_coupling_size_MHz": 14.2, "highest_NQR_line_MHz": 7.33}}}, "structure": {"cell": {"a": 8.259, "b": 7.021, "c": 7.479, "beta": 105.04}, "sites": [["Tl", "2e", 0.2217, 0.25, 0.3757], ["Hg", "2e", 0.2039, 0.25, 0.9399], ["V", "2e", 0.6882, 0.25, 0.2864], ["Cl", "2e", 0.8385, 0.25, 0.0795], ["Cl", "2e", 0.8718, 0.25, 0.5673], ["Cl", "4f", 0.4775, 0.495, 0.7302]], "relaxed_in": "r²SCAN+U+rVV10 (U = 1 eV on V)", "starting_structure": "a calculated one from the Alexandria database"}, "ground_state": {"method": "r²SCAN+U+rVV10", "program": "dft", "energy_above_hull_meV_per_atom": 175, "magnetic_order": "ferromagnetic", "kind_of_order_is_decided_in_this_method": false}, "notes_on_the_results": {"notes": ["The remaining notes are on the crystal's structure and ground state.", "The crystal's relaxation moved far from the starting structure.", "The magnetic order is undecided, since the lowest states are too close to rank with confidence.", "The gap depends on the order: in r²SCAN+U+rVV10 and on the same k-points, another state, with opposed spins and no net moment, has a gap that is 0.06 eV wider.", "The electrons with a U may settle in several states, and this is the lowest that a search found in this cell."]}, "run_times": {"this_property": ["r²SCAN+U+rVV10 single point with electric field gradients (14 atoms, 96 k-points, spin-polarised): 2.7 min on 4 vCPUs (Intel Xeon)."]}}